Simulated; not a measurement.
{"material": "amorphous Ge₄₇Se₅₃", "nominal_atomic_percent": {"Ge": 47.0, "Se": 53.0}, "how_its_cells_were_made": "A learned potential (a NEP) cooled 6 melts of about 100 atoms (starting temperature 1200 K) at 0.7 K/ps, under 0.3 GPa, and another, PET-MAD, annealed them. VASP, in r²SCAN+rVV10 without spin, then relaxed each glass's atoms and volume at 0 K. The melts were cooled under a load, which was chosen to bring six trial glasses near their measured densities. So fast a quench leaves more disorder than a real glass has, and the composition may really crystallise or unmix.", "cell": "Number 6 of 6. One cell's values scatter about the glass's.", "atoms_in_the_cell": {"Ge": 47, "Se": 53}, "structure": {"method": "A learned potential's quench, last relaxed in r²SCAN+rVV10 by our DFT code.", "cubic_cell_side_angstrom": 13.984, "positions_angstrom": {"Ge": [[9.26, 6.16, 8.95], [0.59, 11.7, 13.79], [3.76, 6.97, 12.77], [0.69, 5.15, 3.88], [13.86, 5.55, 10.01], [5.26, 9.44, 8.27], [7.77, 11.79, 10.56], [1.34, 1.71, 4.51], [4.62, 6.68, 9.09], [8.09, 1.74, 13.18], [0.23, 10.82, 7.5], [4.79, 6.8, 1.08], [5.94, 10.85, 13.79], [12.05, 0.8, 0.83], [10.67, 3.92, 1.83], [13.01, 12.81, 8.67], [12.44, 6.68, 0.55], [2.06, 5.57, 11.47], [1.29, 11.29, 3.69], [7.66, 2.59, 8.6], [2.39, 0.76, 12.81], [9.73, 13.5, 8.14], [6.75, 0.48, 5.37], [5.8, 1.52, 3.32], [4.39, 3.83, 13.42], [1.72, 3.88, 7.26], [6.45, 8.66, 1.39], [4.83, 10.64, 4.89], [9.52, 7.83, 3.13], [6.31, 8.86, 3.9], [4.2, 11.46, 9.36], [0.12, 9.37, 12.92], [12.29, 12.81, 5.03], [4.35, 3.4, 4.19], [4.23, 0.16, 1.8], [0.28, 2.19, 13.38], [8.13, 13.42, 0.25], [12.62, 8.99, 4.73], [4.25, 5.86, 4.63], [9.49, 0.79, 3.18], [5.61, 12.5, 6.35], [5.83, 4.32, 11.31], [0.13, 0.31, 10.47], [11.57, 7.57, 11.29], [8.14, 0.41, 10.98], [10.66, 6.34, 6.25], [1.74, 9.23, 11.0]], "Se": [[7.89, 2.39, 2.49], [3.66, 4.34, 10.03], [9.69, 5.65, 4.19], [9.29, 7.92, 7.38], [5.79, 6.89, 11.44], [2.8, 12.47, 13.54], [13.8, 3.44, 5.56], [11.44, 2.08, 3.41], [3.17, 7.03, 2.83], [1.82, 11.38, 10.02], [8.79, 13.33, 4.89], [3.52, 11.29, 2.95], [3.53, 9.5, 6.48], [0.93, 9.05, 4.25], [10.55, 2.3, 13.53], [6.31, 12.64, 1.72], [9.23, 7.19, 11.07], [11.02, 12.17, 9.79], [7.05, 11.02, 7.5], [13.8, 12.21, 2.06], [8.55, 9.56, 4.38], [2.36, 3.29, 2.8], [7.19, 4.98, 8.74], [5.43, 12.42, 11.23], [13.35, 2.46, 11.07], [3.52, 9.33, 12.62], [10.13, 13.05, 1.59], [0.73, 7.66, 0.44], [8.48, 7.33, 1.09], [12.91, 6.98, 5.94], [11.72, 10.61, 6.24], [6.14, 1.3, 9.81], [2.58, 6.02, 6.33], [6.26, 6.91, 5.3], [10.87, 4.69, 7.96], [11.72, 9.43, 12.77], [11.96, 0.33, 7.03], [12.34, 5.47, 12.1], [11.64, 8.79, 2.59], [0.84, 12.6, 5.67], [4.7, 1.39, 13.51], [5.64, 4.58, 1.35], [1.89, 4.19, 13.56], [3.34, 2.24, 6.12], [13.11, 13.18, 12.56], [12.98, 7.92, 9.5], [9.73, 1.77, 9.53], [2.33, 7.77, 9.21], [3.88, 13.23, 7.75], [8.35, 11.3, 13.04], [7.34, 2.62, 6.27], [2.49, 0.66, 10.44], [13.11, 4.59, 1.79]]}}, "density": {"method": "The volume that VASP's r²SCAN+rVV10 gave after the learned potential's quench.", "known_error": "It was about 4% under the measured density in 32 chalcogenide glasses and films.", "g_per_cm3": 4.61}, "thermal_conductivity": {"method": "Calculated by the harmonic theory of Allen and Feldman, in r²SCAN+rVV10 without spin, by our plane-wave PAW DFT code. That relaxed the cell's atoms again at its volume, to 0.003 eV/Å, and found its force constants by perturbation theory, at 300 eV and Γ. They were interpolated to 4×4×4 wavevectors, with the long-ranged forces of the Born charges. A mode's diffusivity sums its couplings to the others by the heat flux, and we gave that sum's delta function a Gaussian's standard deviation of 0.42 meV, which is four spacings of the lower half of the modes. The modes have Bose–Einstein statistics, and the structure is frozen at every temperature. Anharmonicity, the long free paths of sound waves, any electrons' heat and a film's interfaces are left out.", "known_error": "It usually reads low, and it failed its check on changes. For about 35 chalcogenide glasses and films at room temperature, it gave a median of about 0.75 of the measured value, and 0.6 to 1.15 for eight in ten. Most bulk selenides read about 0.7, as did Ge₂Sb₂Te₅, the best-measured film, while one laboratory's films and two Te-rich glasses mostly read high. It followed the changes among bulk Ge–Ga–Se glasses, but among like tellurides it did worse than assuming none. Other temperatures are unchecked, and many such glasses soften or crystallise below 600 K.", "at_300_k_w_per_m_k": 0.18, "along_x_y_and_z_at_300_k_w_per_m_k": [0.177, 0.17, 0.192], "by_temperature_w_per_m_k": {"100 K": 0.159, "150 K": 0.171, "200 K": 0.176, "250 K": 0.178, "300 K": 0.18, "400 K": 0.181, "500 K": 0.182, "600 K": 0.182}}, "dielectric_response": {"method": "Perturbation theory in r²SCAN+rVV10 by our DFT code, on one shifted k-point, with the ions' part from the harmonic modes at Γ. One soft mode can dominate that part in a cell.", "known_error": "These weren't checked against measurements, and defect levels in a quenched cell's gap can inflate them. In 99 chalcogenide cells the electronic constant was a median 6% above that of a method in VASP, and the static one 9%. In this cell, the program warned that the k-points may be too few for this response.", "electronic_dielectric_constant": 9.91, "static_dielectric_constant": 17.4, "mean_born_charges_e": {"Ge": 2.01, "Se": -1.79}}, "run_times": ["r²SCAN+rVV10 relaxation, perturbation theory with a field and Allen–Feldman sums in our DFT code (100 atoms): 1,033 s on 16 vCPUs (AMD EPYC)."]}